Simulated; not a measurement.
{"formula": "Co2Ge3Te3", "space_group": "R-3", "property": "point defect", "of": {"defect": "interstitial H"}, "method": {"name": "HSE06 supercell at one k-point, with the atoms held where r²SCAN left them after a search in PBEsol, and corrected for its size", "program": "VASP 6.6.1, with our DFT code for the band gap and the permittivities, and pydefect 0.10.1 for the correction", "known_error": "Hydrogen's levels were 0.09 eV from measured ones on average in eight semiconductors."}, "notes": ["Only its likeliest places were calculated, so a lower one may have been missed. Only the nearest neighbours are listed, so longer bonds may be left out.", "HSE06 may make the gap of a non-magnetic compound of Co far too wide, as it does pyrite's by over 1 eV, so levels may lie nearer one edge or both than is given."], "caution": "Some of these results are doubtful; see the notes after them.", "structure": {"cell": {"a": 12.328, "c": 15.104}, "sites": [["Co", "6c", 0, 0, 0.2444], ["Co", "18f", 0.0013, 0.499, 0.2472], ["Ge", "18f", 0.0052, 0.8407, 0.1609], ["Ge", "18f", 0.0509, 0.782, 0.4488], ["Te", "18f", 0.018, 0.1791, 0.3344], ["Te", "18f", 0.0545, 0.601, 0.6014]], "relaxed_in": "r²SCAN", "starting_structure": "a calculated one from the Materials Project"}, "values": {"host_band_gap_eV": 1.1}, "ground_state": {"method": "r²SCAN", "program": "our DFT code", "energy_above_hull_meV_per_atom": 0, "magnetic_order": "none"}, "notes_on_the_results": {"notes": ["Charges from +1 to −1 were calculated, in a supercell of 64 atoms whose images lie 12.3 Å apart. There, at one mean-value k-point, away from Γ, VASP relaxed 14 defect structures with PBEsol, and then, with r²SCAN, the best at each charge that the defect held. A relaxation stops, often at its first step in the second functional, once it is predicted to gain under 4 meV more in the first or 8 meV in the second, and that gain is counted. One that runs out of steps may have up to 50 meV left. The size correction (after Kumagai and Oba) uses a static permittivity of 30.", "VASP then ran HSE06 on two of the defect's structures and on the perfect cell, with the atoms held. Those are the states that were stable in r²SCAN or might become so, and the hybrid hasn't tested any other charge. The valence-band top is the perfect cell's highest level, moved by r²SCAN's step from its k-point to the true top, and the gap of 1.1 eV is HSE06's by our DFT code. These values leave out spin–orbit coupling, which narrows the ground state's gap by 0.02 eV.", "In a hybrid, at least one of this crystal's defects came out stable throughout the gap with its spin spread over many atoms. So the host's own atoms probably take moments in any cell that has spin, which then lies far too low beside those that were run without it. No charge or level here is settled.", "As the Fermi level rises through the gap, the defect's charge seems to go from +1 to −1. (+1/−1) isn't settled, and came out 0.57 eV above the valence-band top and 0.53 eV below the conduction-band bottom. It takes more than one electron at once (negative U), and there the charge 0 lies 0.51 eV higher by a hydrogen-like estimate.", "Counting from the valence-band top, the study from r²SCAN's energies, in the same gap, has (+1/−1) at 0.50 eV.", "At a charge of +1, it has 1 Co at 1.51 Å. At a charge of −1, it has 1 Ge at 1.58 Å, and one Ge atom has moved 0.8 Å towards it.", "The remaining notes are on the crystal's structure and ground state.", "Without spin–orbit coupling, a narrow gap in r²SCAN of a compound of Sb, Te, Hg or Tl can be too wide as well as too narrow."]}, "run_times": {"this_property": ["Our DFT code, HSE06 single point with band energies (32 atoms, 3×3×3 k-mesh, bands at 4 k-points): 8.6 min on 32 vCPUs (AMD EPYC).", "Our DFT code, HSE06 single point (32 atoms, 3×3×3 k-mesh): 4.8 min on 32 vCPUs (AMD EPYC).", "Our DFT code, r²SCAN single point with band energies (32 atoms, 32 k-points, bands at 4 k-points): 13 s on 16 vCPUs (AMD EPYC).", "Our DFT code, r²SCAN DFPT Γ-point phonons, permittivity and Born charges with their ground state (32 atoms, 54 k-points, further k-points of its own for the field's response): 16 min on 16 vCPUs (AMD EPYC).", "pydefect, finite-size charge corrections, 16 runs: 1 to 3 s each on 4 vCPUs (AMD EPYC), summing to 36 s.", "Its runs, timed or not, include those on the perfect crystal, and the semilocal search for the defect's structures."]}}